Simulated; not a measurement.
{"formula": "CoSb2O6", "space_group": "P4_2/mnm", "property": "relaxed structure and ground state", "method": {"name": "PBE+D3", "program": "dft", "in_general": "The crystal is relaxed with density functional theory in a plane-wave PAW code, using PBE+D3, with spin. That is PBE, a GGA functional, with the D3(BJ) correction for dispersion forces. DFT starts from a learned potential's guess (PET-MAD or PET-OMat) where that lies near the starting structure, and from the starting structure too where the guess goes far. A few collinear magnetic orders are tried wherever a moment survives, and the relaxation keeps the starting symmetry unless such an order lowers it. All this is at 0 K, for perfectly ordered crystals, without zero-point energy, spin–orbit coupling or a Hubbard U.", "caveats": ["The ground state's runs didn't search the filling of the open d or f shell, so a state of lower energy, perhaps with a gap, may have been missed."]}, "caution": "Some of these results are doubtful; see the notes after them.", "structure": {"cell": {"a": 4.695, "c": 9.489}, "sites": [["Co", "2a", 0, 0, 0], ["Sb", "4e", 0, 0, 0.3329], ["O", "4f", 0.3072, 0.3072, 0], ["O", "8j", 0.3035, 0.3035, 0.3291]], "relaxed_in": "PBE+D3", "starting_structure": "a measured one from the Crystallography Open Database", "before_relaxation": {"space_group": "P4_2/mnm", "cell": {"a": 4.65, "c": 9.276}, "sites": [["Co", "2a", 0, 0, 0], ["Sb", "4e", 0, 0, 0.3358], ["O", "4f", 0.3082, 0.3082, 0], ["O", "8j", 0.3026, 0.3026, 0.3264]]}}, "values": {"volume_Å3_per_atom": 11.62, "density_g_per_cm3": 6.33, "formation_energy_eV_per_atom": -1.289, "band_gap_eV": 0.0, "magnetic_order": "antiferromagnetic", "net_spin_moment_μB_per_formula_unit": 0.0, "largest_atomic_spin_moment_μB": 2.48}, "measured": ["Measured at an unlisted temperature: a = 4.650 Å and c = 9.276 Å (Reimers et al., Journal of Solid State Chemistry 83, 20, 1989; COD 1530639). The relaxed volume is 4.3% larger. In the measured cell, the relaxed fractional coordinates put every atom within 0.03 Å of its measured place."], "notes_on_the_results": {"notes": ["Relaxed CoSb₂O₆: space group P4_2/mnm, 18 atoms in the primitive cell, 11.62 Å³ per atom, 6.33 g/cm³", "Neighbours: Co has 6 O (2 at 2.04 and 4 at 2.08 Å) [CoO₆ octahedron, angles 78 to 102°]. Sb has 6 O (4 at 2.02 and 2 at 2.04 Å) [SbO₆ octahedron, angles 78 to 101°]. O1 has 2 Sb at 2.04 Å and 1 Co at 2.04 Å. O2 has 2 Sb at 2.02 Å and 1 Co at 2.08 Å. The shortest Co–Sb distance is 3.16 Å and Sb–Sb 3.17 Å.", "Formation energy: −1.289 eV per atom, from ferromagnetic hcp Co (space group P6_3/mmc), rhombohedral Sb (space group R-3m) and O₂ molecules.", "D3's coefficients for Co aren't steady in this crystal. As its lengths go from 85% to 102%, their change moves D3's energy by 12.7 meV per atom, by the program s-dftd3. In our tests of HSE06+D3, crystals in which it moved by over 8 meV per atom typically came out 2% larger in volume than in r²SCAN+rVV10, and others 3% smaller. So this cell and its energy may be false.", "Magnetism: antiferromagnetic, with no net moment. Spins are opposed in half of the Co–Co pairs at 4.69 Å and in half at 5.79 Å. The spins form (100) layers 2.3 Å apart, two up and two down. The moments within atomic spheres, whose radii are about 0.4 of each atom's shortest bond and so grow with it, are Co ±2.48, O1 ±0.04, O2 ±0.05 μB.", "This is the lowest state found from six collinear starts. On the structure relaxed from parallel spins, rougher runs with fewer k-points give the states these energies in meV per Co, by the share of Co–Co pairs that are opposed: this order (half at 4.69 Å and half at 5.79 Å), −9.3; parallel, 0; none at 4.69 Å and half at 5.79 Å, +4.4; all at 4.69 Å and half at 5.79 Å, +7.3. With the full k-points, and relaxed only where that promised a gain, this state lies 10.1 meV per Co below parallel spins. Relaxing this order promised next to no gain, so its structure is the one to which the parallel start relaxed. The list leaves out further states, from +8.5 up.", "Band gap (PBE+D3): none, or under 0.05 eV, as the valence and conduction bands touch or nearly do. The density of states at the Fermi level, averaged over about 0.1 eV, is 0.16 per eV per atom."], "on_the_method": {"caveats": ["D3's coefficients for Co aren't steady in this crystal. As its lengths go from 85% to 102%, their change moves D3's energy by 12.7 meV per atom, by the program s-dftd3. In our tests of HSE06+D3, crystals in which it moved by over 8 meV per atom typically came out 2% larger in volume than in r²SCAN+rVV10, and others 3% smaller. So this cell and its energy may be false.", "D3's coefficients change steeply with this crystal's size, which may have given it a false cell, energy, modulus or magnetic order."]}}, "run_times": {"this_calculation": ["PBE+D3 single point, 7 runs: from 5 s (18 atoms, 100 k-points, light settings) to 29 s (18 atoms, 432 k-points) on 4 vCPUs, summing to 1.8 min.", "PBE+D3 single point, 5 runs (spin-polarised): from 13 s (36 atoms, 54 k-points, light settings) to 69 s (36 atoms, 216 k-points) on 16 vCPUs (Intel Xeon), summing to 2.7 min.", "PBE+D3 relaxation, 2 runs (18 atoms, 192 k-points): 16 s (spin-polarised, 8 steps) and 19 s (7 steps) on 16 vCPUs (AMD EPYC).", "PBE+D3 single point with band energies, 3 runs (36 atoms, 216 k-points, spin-polarised): from 45 s (bands at 15 k-points) to 3.3 min (bands at 129 k-points) on 16 vCPUs, summing to 6.8 min.", "s-dftd3, D3 dispersion energies at several volumes (18 atoms): 2 s on 4 vCPUs (AMD EPYC).", "Together these used 2.8 vCPU-hours."]}}